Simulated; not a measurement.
{"formula": "RbCdGaF6", "space_group": "Imma", "property": "electric field gradients and quadrupole couplings", "method": {"name": "r²SCAN", "program": "dft", "known_error": "In our tests on 74 crystals, 83 quadrupole couplings of various elements lay typically 10% from the measured ones, and within 25% four times in five, though small ones can be far off."}, "notes": ["The gradients are for atoms at rest. Vzz is the tensor's principal value of largest size. A coupling is the size of eQVzz/h, for the isotope's tabulated quadrupole moment Q (Stone, IAEA, INDC(NDS)-0833, 2021). A site's number counts its element's sites in the structure's order.", "The remaining notes are on the crystal's structure and ground state.", "The gap of a halide in r²SCAN is typically 25 to 35% too narrow, by our tests."], "caution": "Some of these results are doubtful; see the notes after them.", "values": {"sites": {"Rb": {"Vzz_1e21_V_per_m2": -1.37, "asymmetry": 0.18, "isotope": "87Rb", "quadrupole_coupling_size_MHz": 4.41, "highest_NQR_line_MHz": 2.22}, "Cd": {"Vzz_1e21_V_per_m2": 11.9, "asymmetry": 0.84}, "Ga": {"Vzz_1e21_V_per_m2": 5.15, "asymmetry": 0.05, "Vzz_axis": "at 84° to its shortest bond (to F)", "isotope": "69Ga", "quadrupole_coupling_size_MHz": 21.3, "highest_NQR_line_MHz": 10.7}, "F1": {"Vzz_1e21_V_per_m2": 6.84, "asymmetry": 0.92}, "F2": {"Vzz_1e21_V_per_m2": 11.7, "asymmetry": 0.18}, "F3": {"Vzz_1e21_V_per_m2": 8.16, "asymmetry": 0.58}}}, "structure": {"cell": {"a": 7.443, "b": 7.449, "c": 10.087}, "sites": [["Rb", "4e", 0, 0.25, 0.6517], ["Cd", "4c", 0.25, 0.25, 0.25], ["Ga", "4a", 0, 0, 0], ["F", "4e", 0, 0.25, 0.3572], ["F", "4e", 0, 0.25, 1.0299], ["F", "16j", 0.1774, -0.0123, 0.1315]], "relaxed_in": "r²SCAN", "starting_structure": "a calculated one from the Alexandria database"}, "ground_state": {"method": "r²SCAN", "program": "dft", "energy_above_hull_meV_per_atom": 19, "magnetic_order": "none"}, "notes_on_the_results": {"notes": ["Among the atoms of Ga, Vzz lies along 2 different directions.", "By Löwdin's projections, Ga's p orbital along the axis of Vzz holds 0.37 electrons, and the two across it 0.38 each on average. These counts move charge from anions to cations, so they compare only between sites with like neighbours, and to about 0.03 electron. In our tests an imbalance of under 0.2 electron followed the gradient poorly.", "Where the asymmetry is near 1, Vzz's sign and axis say little."]}, "run_times": {"this_property": ["r²SCAN single point with electric field gradients (18 atoms, 5×5×5 k-mesh): 17 s on 4 vCPUs (Intel Xeon).", "r²SCAN single point (18 atoms, 5×5×5 k-mesh): 34 s on 4 vCPUs (Intel Xeon).", "Together these used 3.4 vCPU-minutes."]}}